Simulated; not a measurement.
{"formula": "TiV2Pd", "space_group": "P4_2/mmc", "property": "magnetic ground state among collinear orders", "method": {"name": "r²SCAN", "program": "dft", "known_error": "On metals of V to Ni other than oxides and halides in our tests, it told rightly whether a magnet has a net moment or is an antiferromagnet in 82 of 96, made strong magnets' net moments 14% too large on average, and gave moments to 13 of 22 that have no magnetic order. Its competing phases and elements may have used any of our builds. Put on one zero, their energies agreed within 0.13 meV per atom in nine of ten, but about one magnetic run in fifty ended in another state."}, "notes": ["The moments are spins alone, and a site's is that within a sphere whose radius is about 0.4 of its atom's shortest bond.", "Plain r²SCAN's moments in the antiferromagnetic metals that we tested were about right where the measured ones are large, but 1 to 2 μB too high where those are about 2 μB or less. Plain r²SCAN also gives moments, small or large, to many metals that have no magnetic order."], "caution": "Some of these results are doubtful; see the notes after them.", "structure": {"cell": {"a": 4.866, "c": 4.922}, "sites": [["Ti", "2e", 0, 0, 0.25], ["V", "4k", 0.2508, 0.5, 0.5], ["Pd", "2c", 0, 0.5, 0]], "relaxed_in": "r²SCAN", "starting_structure": "a calculated one from the Open Quantum Materials Database"}, "values": {"magnetic_order": "antiferromagnetic", "kind_of_order_is_decided_in_this_method": true, "net_moment_μB_per_formula_unit": 0.0, "site_moments_μB": {"V": [1.0, -1.0]}, "list_of_orders": [{"order": "the ground state's order (spins opposed in all of the V–V pairs at 2.41 Å, all at 2.44 Å, half at 2.98 Å and none at 4.89 Å)", "energy_meV_per_magnetic_atom": -22}, {"order": "spins opposed in all of the V–V pairs at 2.41 Å, all at 2.44 Å and none at 4.89 Å (1.1 μB on only half of the V)", "energy_meV_per_magnetic_atom": -21}, {"order": "spins opposed in all of the V–V pairs at 2.41 Å, all at 2.44 Å, half at 2.98 Å and all at 4.89 Å", "energy_meV_per_magnetic_atom": -13.4}, {"order": "spins opposed in none of the V–V pairs at 2.41 Å, all at 2.44 Å, none at 2.98 Å and none at 4.89 Å (0.8 μB on V)", "energy_meV_per_magnetic_atom": -8.5}, {"order": "no moments", "energy_meV_per_magnetic_atom": 0}]}, "ground_state": {"method": "r²SCAN", "program": "dft", "energy_above_hull_meV_per_atom": 65}, "notes_on_the_results": {"notes": ["By their coarse meshes of k-points, the list's energies can be several meV off.", "Spins are opposed in all of the V–V pairs at 2.43 Å and in half at 3.00 Å. The spins form alternating (110) layers, 1.7 Å apart.", "This is the lowest state found from 13 collinear starts. The list's distances and energies, per V, are from rougher runs with fewer k-points, on the structure relaxed from parallel spins. With the two compared states relaxed and with the full k-points, this state lies 26 meV per V below the state without moments. The list leaves out further states, from −0.5 up.", "In its magnetic order, a distortion strains the crystal by up to 0.2%, which is averaged out in the structure that is given."]}}